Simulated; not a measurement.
{"formula": "SrCa2Br6", "space_group": "C2/m", "property": "effective masses", "method": {"name": "r²SCAN+rVV10 without spin–orbit coupling or phonons, as the bare bands' conductivity masses, averaged over each edge's carriers at 300 K", "program": "The DFT code and BoltzTraP2 26.3.1", "known_error": "In our tests against HSE06 with spin–orbit coupling, r²SCAN's mean masses were 8% off for the electrons of 12 semiconductors and 13% off for the holes of nine, which were mostly too light."}, "notes": ["A carrier's mass is the harmonic mean over directions.", "The distance to the next band is the least at one k-point, among the states within 0.1 eV of the edge.", "Coordinates of k are in the reciprocal axes of the conventional cell.", "The remaining notes are on the crystal's structure and ground state.", "The gap of a halide in r²SCAN+rVV10 is typically 25 to 35% too narrow, by our tests."], "caution": "Some of these results are doubtful; see the notes after them.", "structure": {"cell": {"a": 17.518, "b": 4.342, "c": 7.985, "beta": 95.13}, "sites": [["Sr", "2a", 0, 0, 0], ["Ca", "4i", 0.3318, 0, 0.6597], ["Br", "4i", 0.1724, 0, 0.0985], ["Br", "4i", 0.167, 0, 0.5847], ["Br", "4i", 0.4964, 0, 0.7364]], "relaxed_in": "r²SCAN+rVV10", "starting_structure": "a calculated one from the Alexandria database"}, "values": {"electron_mass_mₑ": 0.81, "electron_masses_by_direction_mₑ": {"along b": 0.64, "at 16° from the normal to the ab plane": 0.81, "at 16° from a": 1.1}, "electron_mass_within_layers_mₑ": 0.74, "electron_density_of_states_mass_mₑ": 1.4, "effective_density_of_conduction_states_at_300_K_per_cm3": 4.1e+19, "conduction_bottom_at": "zone-boundary point k = (1, 0, 0)", "distance_to_the_next_conduction_band_eV": 0.23, "hole_mass_mₑ": 1.2, "hole_masses_by_direction_mₑ": {"at 20° from [10−1]": 0.64, "along b": 2.1, "at 21° from [101]": 2.4}, "hole_mass_within_layers_mₑ": 2.2, "hole_density_of_states_mass_mₑ": 1.4, "effective_density_of_valence_states_at_300_K_per_cm3": 4.1e+19, "valence_top_at": "Γ", "distance_to_the_next_valence_band_eV": 0.34}, "ground_state": {"method": "r²SCAN+rVV10", "program": "dft", "energy_above_hull_meV_per_atom": 25, "magnetic_order": "none"}, "notes_on_the_results": {"notes": ["HSE06 puts the conduction bottom at Γ, so the electrons' masses may differ from these."]}, "run_times": {"this_property": ["r²SCAN+rVV10 single point with band energies, 5 runs (9 atoms, 36 k-points): from 6 s (bands at 58 k-points) to 22 s (bands at 320 k-points) on 16 vCPUs, summing to 54 s.", "BoltzTraP2, band interpolation and Boltzmann transport (9 atoms, 6 bands, 569 irreducible k-points): 6 s on 4 vCPUs (Intel Xeon).", "Together these used 15 vCPU-minutes."]}}